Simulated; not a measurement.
{"formula": "Na2Nb4O11", "space_group": "R-3c", "property": "orbital make-up of the electronic states", "method": {"name": "r²SCAN, with Löwdin's projections of the states", "program": "our DFT code", "known_error": "In our tests on 61 crystals, our DFT code and VASP agreed within 0.05 eV on a centre and 1 point on a share nine times in ten, but another choice of orbitals often changes a share by 10 to 60% of itself, and typically moves a centre by 0.1 eV, or by 0.3 for an early metal's d and 0.7 for a metal's p."}, "notes": ["Our DFT code projects the states on free atoms' orbitals, made orthogonal by Löwdin's method, and our own script averages over energy, so counts and shares are approximate.", "A shell's centre is the mean energy of the middle 80% of its filled states, over all its element's atoms, and its marks are the means around their 10% and 90% points. Its count includes its share of the bonds, so a formally empty shell has one too.", "What a shell has below the lowest energy that is counted, as in the 2s bands of N, O and F, is left out, so its count can be short.", "Energies are from the valence-band top, and states are counted down to −12 eV. A shell may have gaps between its marks, so its centre is a mean and needn't be a level. Weight in a distant band can pull a mark far out, and the centre too.", "The shares of the highest filled and the lowest empty state are means over any states that are degenerate with them. Those within 0.3 eV can differ, since a flatter band nearby can outweigh that state.", "The rest of the states lies in shells that aren't named, such as most elements' outer s, or in no orbital, as between the atoms. Most metals' empty p shells aren't projected on, so their neighbours' counts and shares take in part of that weight.", "The remaining notes are on the crystal's structure and ground state.", "A measured crystal that otherwise matches it is reported with a distortion to a lower symmetry, which the calculated one lacks.", "In a wide-gap oxide of Ti, V, Nb, Ta, Mo or W, the gap in r²SCAN is typically 0 to 15% below the measured edge of absorption, by our tests."], "values": {"filled_shells": {"Nb 4d": {"electrons_per_atom": 2.5, "centre_eV": -3.67, "lower_mark_eV": -5.3, "upper_mark_eV": -1.6}, "O 2p": {"electrons_per_atom": 4.9, "centre_eV": -2.21, "lower_mark_eV": -4.7, "upper_mark_eV": -0.4}}, "shares_within_0.3_eV_of_the_valence_band_top_percent": {"O 2p": 96, "Nb 4d": 2, "the rest": 2}, "shares_within_0.3_eV_of_the_conduction_band_bottom_percent": {"Nb 4d": 84, "O 2p": 14, "the rest": 3}, "shares_of_the_highest_filled_state_percent": {"O 2p": 97, "Nb 4d": 1, "the rest": 2}, "shares_of_the_lowest_empty_state_percent": {"Nb 4d": 86, "O 2p": 12, "the rest": 2}}, "structure": {"cell": {"a": 6.223, "c": 36.676}, "sites": [["Na", "12c", 0, 0, 0.1652], ["Nb", "6b", 0, 0, 0], ["Nb", "18e", 0.3624, 0, 0.25], ["O", "12c", 0, 0, 0.0941], ["O", "18e", 0.7536, 0, 0.25], ["O", "36f", 0.0329, 0.2774, 0.5307]], "relaxed_in": "r²SCAN", "starting_structure": "a calculated one from the Materials Project"}, "ground_state": {"method": "r²SCAN", "program": "our DFT code", "energy_above_hull_meV_per_atom": 8, "magnetic_order": "none"}, "run_times": {"this_property": ["Our DFT code, r²SCAN single point with density of states (34 atoms, 5×5×5 k-mesh, 11×11×11 k-mesh for the density of states): 68 s on 16 vCPUs (AMD EPYC)."]}}